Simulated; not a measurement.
{"material": "ZrAl₃ on CdSe(000-1)", "family": "metallic compounds on III–V and II–VI semiconductors", "design": {"semiconductor": "CdSe", "face": "(000-1)", "contact": "ZrAl3"}, "name": "ZrAl₃ on CdSe(000-1)", "semiconductor": "CdSe", "semiconductor_face": "(000-1)", "contact": "ZrAl3", "contact_structure": "relaxed from COD 2100751", "contact_space_group": "I4/mmm", "spin": "none, so any magnetic order is left out", "terminating_element": null, "segregated_element": null, "method": "Periodic cells of alternating semiconductor and contact, each with two interfaces and its own orientation of the contact, which takes the strain. The learned potential PET-MAD chose each cell's endings and arrangement. Our DFT code then relaxed all but the semiconductor's middle in r²SCAN (PAW, 480 eV). A barrier joins r²SCAN's Fermi level to the bulk's HSE06 band edges through the electrostatic potential in that middle, with spin–orbit coupling in the valence edge. It is the named face's, and the interface energy is the mean of that face's and the opposite one's. The interface energy is against the bulk semiconductor and the strained contact, whose strain energy is the learned potential's, at the chemical potentials given, which are in the middle of any range that is left free, and against the pure element for any added atoms. That with no reservoir has each cell at the potentials that favour it least, of those that the two crystals allow. A relaxation has settled once its forces are under 0.12 eV/Å and the next step promises under 0.03 eV, or once they are under 0.35 eV/Å and two steps have gained under 0.03 eV.", "check_against_measurements": {"summary": "This method failed its comparison with measurements on such contacts. Against 47 published barriers of cleanly laid contacts on III–V crystals, nearly all pure metals and two on an antimony-covered face, it was 0.30 eV off (root mean square), and 0.19 eV too low on average. The difference between two contacts on one crystal was 0.22 eV off, which is worse than the 0.17 eV of predicting none, though the difference between two semiconductors under one metal did beat that. These compounds, the ordered alloys and interface energies are unchecked. So these values are this method's, and aren't known to be a real contact's.", "properties": {}}, "notes": ["on this polar face the barrier is rough, as the potential's slope in the semiconductor's middle is followed in a straight line to the face", "every interface is clean and at 0 K; the search lets the outer 3 to 4 Å of each crystal mix, which for a reactive metal can take up most or all of the contact, as that may be only 11 Å thick", "the search is short and can miss the lowest arrangement, and the barriers have no image lowering or band bending", "the k-mesh is shifted to leave out the zone's centre, so states at a band's very edge aren't sampled; a negative barrier means that the Fermi level lies in the band, and its size is rough", "VASP supplied the band edges' small steps from the k-mesh to the true extrema, and the spin–orbit shift", "the search could add or remove outer atoms, so the element that meets the contact needn't be the one that usually ends this face", "the comparison with measurements above has no II–VI crystal; in a separate one, electron barriers on ZnS, ZnTe and CdTe were nearly 0.4 eV too low"], "caution": "Some of these results are doubtful; see the notes after them.", "electron_barrier_eV": 0.15, "hole_barrier_eV": 1.26, "hse06_band_gap_eV": 1.41, "interface_energy_J_per_m2": 0.41, "interface_energy_with_no_reservoir_J_per_m2": 1.45, "values_are": "means over the cells", "cells_without_a_result": 0, "barrier_standard_error_eV": 0.15, "barrier_standard_error_is": "from these cells' scatter", "chemical_potentials_against_the_elements_eV": {"Cd": -0.76, "Se": -0.76, "Zr": -1.06, "Al": -0.35}, "cells": [{"contact_face": "(101)", "contact_strains_percent": [-2.2, -5.4], "area_angstrom2": 98.1, "formula": "Al57Cd42Se51Zr25", "electron_barrier_eV": 0.0, "hole_barrier_eV": 1.41, "interface_energy_J_per_m2": 0.5, "rough_electron_barrier_at_the_opposite_face_eV": -0.37, "k_mesh": [4, 2, 1], "largest_force_eV_per_angstrom": 0.105, "relaxation_settled": true, "thickest_mixed_layer_angstrom": 0.0, "contact_atoms": 82, "contact_atoms_over_3.6_angstrom_from_the_semiconductors": 59, "structure_from_the_learned_potential": {"lattice_angstrom": [[-8.692, 0.0, 0.0], [-2.173, -11.292, 0.0], [-0.528, -4.725, 41.623]], "species": ["Al", "Al", "Al", "Al", "Al", "Al", "Al", "Al", "Al", "Al", "Al", "Al", "Zr", "Zr", "Al", "Al", "Al", "Zr", "Zr", "Zr", "Zr", "Zr", "Se", "Se", "Se", "Se", "Se", "Se", "Se", "Cd", "Cd", "Cd", "Cd", "Cd", "Cd", "Se", "Se", "Se", "Se", "Se", "Se", "Cd", "Cd", "Cd", "Cd", "Cd", "Cd", "Se", "Se", "Se", "Se", "Se", "Se", "Cd", "Cd", "Cd", "Cd", "Cd", "Cd", "Se", "Se", "Se", "Se", "Se", "Se", "Cd", "Cd", "Cd", "Cd", "Cd", "Cd", "Se", "Se", "Se", "Se", "Se", "Se", "Cd", "Cd", "Cd", "Cd", "Cd", "Cd", "Se", "Se", "Se", "Se", "Se", "Se", "Cd", "Cd", "Cd", "Cd", "Cd", "Cd", "Se", "Se", "Se", "Se", "Se", "Se", "Cd", "Cd", "Cd", "Cd", "Cd", "Se", "Se", "Se", "Se", "Se", "Se", "Cd", "Se", "Se", "Zr", "Zr", "Zr", "Al", "Al", "Al", "Zr", "Zr", "Zr", "Al", "Al", "Al", "Al", "Al", "Al", "Al", "Al", "Al", "Al", "Al", "Al", "Al", "Al", "Al", "Zr", "Zr", "Zr", "Al", "Al", "Al", "Zr", "Zr", "Zr", "Al", "Al", "Al", "Al", "Al", "Al", "Al", "Al", "Al", "Al", "Al", "Al", "Al", "Al", "Al", "Zr", "Zr", "Zr", "Al", "Al", "Al", "Zr", "Zr", "Zr", "Al", "Al", "Al"], "cartesian_positions_angstrom": [[-8.501, -4.991, -16.35], [-9.252, -8.902, -16.19], [-7.829, -1.028, -16.164], [-2.088, -6.491, -15.86], [-1.478, -2.655, -15.789], [-2.923, -10.182, -15.805], [-4.546, -7.925, -15.521], [-3.149, -0.284, -15.406], [-3.898, -4.115, -15.35], [-5.427, -1.774, -15.229], [-6.823, -9.283, -15.118], [-6.061, -5.592, -15.035], [-7.761, -3.211, -14.319], [-8.483, -6.881, -14.204], [-0.801, -0.872, -13.918], [-1.503, -4.509, -13.858], [-1.932, -8.685, -13.759], [-3.537, -6.369, -13.511], [-4.579, -9.718, -13.36], [-3.45, -2.185, -13.309], [-8.269, -10.978, -13.253], [-5.818, -4.863, -12.342], [-6.199, -2.229, -12.229], [-8.441, -4.978, -12.135], [-8.592, -8.5, -12.082], [-2.262, -10.801, -12.046], [-5.217, -7.517, -11.773], [-6.034, -11.268, -11.727], [-3.212, -4.34, -11.631], [-8.595, -7.61, -9.459], [-4.376, -7.428, -9.242], [-6.511, -3.585, -9.439], [-2.192, -11.245, -9.296], [-2.153, -3.882, -9.145], [-4.272, -0.0, -9.077], [-2.086, -6.403, -8.45], [-8.721, -2.472, -8.51], [-8.676, -10.07, -8.435], [-6.589, -6.135, -8.488], [-4.316, -2.528, -8.395], [-4.3, -9.948, -8.397], [-2.173, -6.273, -5.757], [-8.692, -2.509, -5.757], [-8.692, -10.037, -5.757], [-6.519, -6.273, -5.757], [-4.346, -2.509, -5.757], [-4.346, -10.037, -5.757], [-8.692, -7.528, -4.877], [-6.519, -3.764, -4.877], [-6.519, -11.292, -4.877], [-4.346, -7.528, -4.877], [-2.173, -3.764, -4.877], [0.0, 0.0, -4.877], [-8.692, -7.528, -2.212], [-6.519, -3.764, -2.212], [-6.519, -11.292, -2.212], [-4.346, -7.528, -2.212], [-2.173, -3.764, -2.212], [0.0, 0.0, -2.212], [-2.173, -6.273, -1.332], [-8.692, -2.509, -1.332], [-8.692, -10.037, -1.332], [-6.519, -6.273, -1.332], [-4.346, -2.509, -1.332], [-4.346, -10.037, -1.332], [-2.173, -6.273, 1.332], [-8.692, -2.509, 1.332], [-8.692, -10.037, 1.332], [-6.519, -6.273, 1.332], [-4.346, -2.509, 1.332], [-4.346, -10.037, 1.332], [-8.692, -7.528, 2.212], [-6.519, -3.764, 2.212], [-6.519, -11.292, 2.212], [-4.346, -7.528, 2.212], [-2.173, -3.764, 2.212], [0.0, 0.0, 2.212], [-8.692, -7.528, 4.877], [-6.519, -3.764, 4.877], [-6.519, -11.292, 4.877], [-4.346, -7.528, 4.877], [-2.173, -3.764, 4.877], [0.0, 0.0, 4.877], [-2.173, -6.273, 5.757], [-8.692, -2.509, 5.757], [-8.692, -10.037, 5.757], [-6.519, -6.273, 5.757], [-4.346, -2.509, 5.757], [-4.346, -10.037, 5.757], [-2.247, -6.294, 8.443], [-8.539, -2.633, 8.384], [-8.573, -9.993, 8.37], [-6.526, -6.155, 8.435], [-4.578, -2.571, 8.4], [-4.274, -9.92, 8.401], [-8.602, -0.031, 9.107], [-2.225, -3.7, 9.163], [-8.732, -7.509, 9.268], [-4.234, -0.018, 9.243], [-6.545, -3.781, 9.598], [-4.42, -7.516, 9.466], [-7.63, -0.262, 11.468], [-5.602, -8.238, 11.805], [-1.968, -3.638, 11.683], [-4.838, -0.111, 11.799], [-8.387, -8.038, 11.859], [-1.947, -9.35, 13.005], [-9.697, -5.67, 13.04], [-0.422, -1.787, 13.123], [-5.285, -10.532, 13.768], [-3.714, -3.14, 13.886], [-4.447, -6.807, 13.922], [-6.434, -0.737, 14.071], [-7.101, -4.254, 14.741], [-7.826, -8.066, 14.74], [-1.91, -7.392, 14.944], [-2.878, -11.06, 15.008], [-1.164, -3.669, 15.037], [-2.994, -1.34, 15.602], [-3.634, -5.052, 15.651], [-4.388, -8.706, 15.676], [-6.722, -10.234, 16.111], [-6.075, -6.457, 16.162], [-5.323, -2.769, 16.204], [-6.992, -0.356, 16.836], [-7.694, -4.156, 17.07], [-8.43, -7.91, 17.068], [-0.576, -1.79, 17.145], [-2.033, -9.326, 17.158], [-1.336, -5.59, 17.178], [-4.377, -10.776, 17.6], [-2.913, -3.257, 17.612], [-3.651, -7.01, 17.633], [-5.982, -8.463, 18.175], [-4.557, -0.922, 18.154], [-5.248, -4.71, 18.198], [-7.605, -6.134, 18.806], [-8.342, -9.929, 18.747], [-6.887, -2.305, 18.741], [-9.358, -3.749, 19.285], [-10.081, -7.526, 19.306], [-8.636, 0.018, 19.271], [-2.894, -5.226, 19.663], [-3.616, -8.989, 19.655], [-2.168, -1.453, 19.647], [-5.104, -6.705, 20.181], [-5.829, -10.459, 20.152], [-4.382, -2.921, 20.151], [-6.829, -4.318, 20.716], [-7.559, -8.114, 20.735], [-6.112, -0.555, 20.726], [-9.141, -5.768, 21.242], [-9.875, -9.523, 21.256], [-8.422, -1.985, 21.226], [-2.813, -7.204, 21.732], [-3.536, -10.966, 21.711], [-2.098, -3.442, 21.699], [-4.478, -4.884, 22.184], [-5.17, -8.662, 22.202], [-3.726, -1.104, 22.175], [-6.779, -6.328, 22.696], [-7.491, -10.082, 22.706], [-6.055, -2.53, 22.675], [-8.498, -3.948, 23.244], [-9.21, -7.688, 23.304], [-7.76, -0.198, 23.281], [-2.014, -5.398, 23.783], [-2.729, -9.182, 23.751], [-1.291, -1.675, 23.73], [-4.245, -6.88, 24.155], [-4.951, -10.663, 24.158], [-3.553, -3.123, 24.083], [-6.008, -4.498, 24.624], [-6.728, -8.315, 24.664], [-5.288, -0.761, 24.693]]}, "structure_relaxed_in_r2scan": {"lattice_angstrom": [[-8.692, 0.0, 0.0], [-2.173, -11.292, 0.0], [-0.528, -4.67, 41.618]], "species": ["Al", "Al", "Al", "Al", "Al", "Al", "Al", "Al", "Al", "Al", "Al", "Al", "Zr", "Zr", "Al", "Al", "Al", "Zr", "Zr", "Zr", "Zr", "Zr", "Se", "Se", "Se", "Se", "Se", "Se", "Se", "Cd", "Cd", "Cd", "Cd", "Cd", "Cd", "Se", "Se", "Se", "Se", "Se", "Se", "Cd", "Cd", "Cd", "Cd", "Cd", "Cd", "Se", "Se", "Se", "Se", "Se", "Se", "Cd", "Cd", "Cd", "Cd", "Cd", "Cd", "Se", "Se", "Se", "Se", "Se", "Se", "Cd", "Cd", "Cd", "Cd", "Cd", "Cd", "Se", "Se", "Se", "Se", "Se", "Se", "Cd", "Cd", "Cd", "Cd", "Cd", "Cd", "Se", "Se", "Se", "Se", "Se", "Se", "Cd", "Cd", "Cd", "Cd", "Cd", "Cd", "Se", "Se", "Se", "Se", "Se", "Se", "Cd", "Cd", "Cd", "Cd", "Cd", "Se", "Se", "Se", "Se", "Se", "Se", "Cd", "Se", "Se", "Zr", "Zr", "Zr", "Al", "Al", "Al", "Zr", "Zr", "Zr", "Al", "Al", "Al", "Al", "Al", "Al", "Al", "Al", "Al", "Al", "Al", "Al", "Al", "Al", "Al", "Zr", "Zr", "Zr", "Al", "Al", "Al", "Zr", "Zr", "Zr", "Al", "Al", "Al", "Al", "Al", "Al", "Al", "Al", "Al", "Al", "Al", "Al", "Al", "Al", "Al", "Zr", "Zr", "Zr", "Al", "Al", "Al", "Zr", "Zr", "Zr", "Al", "Al", "Al"], "cartesian_positions_angstrom": [[-8.524, -5.061, -16.382], [-9.299, -8.988, -16.218], [-7.859, -1.103, -16.224], [-2.115, -6.557, -15.872], [-1.488, -2.696, -15.823], [-2.969, -10.277, -15.835], [-4.579, -7.966, -15.53], [-3.184, -0.332, -15.412], [-3.955, -4.143, -15.347], [-5.468, -1.803, -15.175], [-6.858, -9.352, -15.131], [-6.099, -5.652, -15.072], [-7.792, -3.281, -14.359], [-8.493, -6.984, -14.205], [-0.835, -0.945, -13.902], [-1.518, -4.584, -13.941], [-2.024, -8.716, -13.858], [-3.581, -6.383, -13.511], [-4.599, -9.729, -13.38], [-3.408, -2.274, -13.331], [-8.155, -10.927, -13.142], [-5.836, -4.846, -12.381], [-6.188, -2.222, -12.291], [-8.472, -4.982, -12.17], [-8.579, -8.453, -12.0], [-2.175, -10.8, -12.134], [-5.192, -7.519, -11.716], [-5.942, -11.325, -11.679], [-3.266, -4.349, -11.579], [-8.56, -7.552, -9.423], [-4.338, -7.378, -9.222], [-6.526, -3.578, -9.51], [-2.181, -11.222, -9.373], [-2.177, -3.81, -9.139], [-4.27, 0.057, -9.051], [-2.055, -6.344, -8.421], [-8.718, -2.435, -8.502], [-8.688, -10.033, -8.42], [-6.559, -6.106, -8.439], [-4.35, -2.484, -8.378], [-4.264, -9.918, -8.386], [-2.173, -6.273, -5.757], [-8.692, -2.509, -5.757], [-8.692, -10.037, -5.757], [-6.519, -6.273, -5.757], [-4.346, -2.509, -5.757], [-4.346, -10.037, -5.757], [-8.692, -7.528, -4.877], [-6.519, -3.764, -4.877], [-6.519, -11.292, -4.877], [-4.346, -7.528, -4.877], [-2.173, -3.764, -4.877], [0.0, 0.0, -4.877], [-8.692, -7.528, -2.212], [-6.519, -3.764, -2.212], [-6.519, -11.292, -2.212], [-4.346, -7.528, -2.212], [-2.173, -3.764, -2.212], [0.0, 0.0, -2.212], [-2.173, -6.273, -1.332], [-8.692, -2.509, -1.332], [-8.692, -10.037, -1.332], [-6.519, -6.273, -1.332], [-4.346, -2.509, -1.332], [-4.346, -10.037, -1.332], [-2.173, -6.273, 1.332], [-8.692, -2.509, 1.332], [-8.692, -10.037, 1.332], [-6.519, -6.273, 1.332], [-4.346, -2.509, 1.332], [-4.346, -10.037, 1.332], [-8.692, -7.528, 2.212], [-6.519, -3.764, 2.212], [-6.519, -11.292, 2.212], [-4.346, -7.528, 2.212], [-2.173, -3.764, 2.212], [0.0, 0.0, 2.212], [-8.692, -7.528, 4.877], [-6.519, -3.764, 4.877], [-6.519, -11.292, 4.877], [-4.346, -7.528, 4.877], [-2.173, -3.764, 4.877], [0.0, 0.0, 4.877], [-2.173, -6.273, 5.757], [-8.692, -2.509, 5.757], [-8.692, -10.037, 5.757], [-6.519, -6.273, 5.757], [-4.346, -2.509, 5.757], [-4.346, -10.037, 5.757], [-2.228, -6.272, 8.457], [-8.526, -2.599, 8.405], [-8.578, -10.008, 8.377], [-6.519, -6.156, 8.439], [-4.552, -2.569, 8.425], [-4.268, -9.954, 8.419], [-8.591, -0.024, 9.178], [-2.199, -3.689, 9.184], [-8.724, -7.504, 9.248], [-4.234, -0.019, 9.227], [-6.534, -3.788, 9.588], [-4.399, -7.511, 9.424], [-7.586, -0.23, 11.573], [-5.589, -8.202, 11.761], [-1.958, -3.671, 11.724], [-4.894, 0.509, 11.756], [-8.504, -8.02, 11.874], [-2.057, -9.308, 12.997], [-9.708, -5.713, 13.061], [-0.396, -1.831, 13.111], [-5.222, -10.598, 13.905], [-3.714, -3.171, 13.9], [-4.469, -6.866, 13.951], [-6.226, -0.742, 14.056], [-7.09, -4.248, 14.72], [-7.865, -8.099, 14.767], [-1.95, -7.389, 15.024], [-2.742, -11.128, 15.036], [-1.173, -3.68, 15.065], [-2.976, -1.315, 15.619], [-3.656, -5.064, 15.66], [-4.412, -8.782, 15.674], [-6.805, -10.229, 16.163], [-6.108, -6.467, 16.169], [-5.325, -2.785, 16.211], [-6.985, -0.386, 16.862], [-7.691, -4.151, 17.04], [-8.435, -7.914, 17.074], [-0.56, -1.802, 17.159], [-2.022, -9.373, 17.173], [-1.316, -5.602, 17.194], [-4.388, -10.792, 17.615], [-2.92, -3.258, 17.628], [-3.661, -7.03, 17.632], [-5.991, -8.467, 18.188], [-4.567, -0.933, 18.173], [-5.261, -4.717, 18.206], [-7.622, -6.125, 18.787], [-8.367, -9.932, 18.759], [-6.898, -2.321, 18.741], [-9.369, -3.758, 19.248], [-10.089, -7.54, 19.271], [-8.642, -0.004, 19.269], [-2.9, -5.236, 19.649], [-3.628, -8.999, 19.65], [-2.181, -1.46, 19.65], [-5.123, -6.709, 20.17], [-5.852, -10.462, 20.156], [-4.393, -2.93, 20.145], [-6.834, -4.335, 20.714], [-7.565, -8.118, 20.721], [-6.119, -0.577, 20.731], [-9.162, -5.778, 21.215], [-9.885, -9.538, 21.239], [-8.432, -2.008, 21.215], [-2.83, -7.213, 21.723], [-3.549, -10.97, 21.706], [-2.117, -3.451, 21.692], [-4.484, -4.89, 22.18], [-5.189, -8.652, 22.204], [-3.753, -1.111, 22.183], [-6.798, -6.323, 22.683], [-7.511, -10.082, 22.705], [-6.075, -2.548, 22.67], [-8.52, -3.961, 23.207], [-9.223, -7.702, 23.26], [-7.784, -0.224, 23.265], [-2.042, -5.413, 23.773], [-2.744, -9.187, 23.758], [-1.322, -1.689, 23.745], [-4.279, -6.884, 24.166], [-4.974, -10.654, 24.153], [-3.587, -3.128, 24.085], [-6.032, -4.515, 24.608], [-6.75, -8.299, 24.65], [-5.302, -0.782, 24.664]]}}, {"contact_face": "(001)", "contact_strains_percent": [-4.9, -5.9], "area_angstrom2": 114.5, "formula": "Al75Cd48Se57Zr32", "electron_barrier_eV": 0.31, "hole_barrier_eV": 1.11, "interface_energy_J_per_m2": 0.33, "rough_electron_barrier_at_the_opposite_face_eV": -0.36, "depth_of_the_deepest_atom_whose_bonding_differs_from_the_bulks_angstrom": 3.6, "k_mesh": [4, 2, 1], "largest_force_eV_per_angstrom": 0.098, "relaxation_settled": true, "thickest_mixed_layer_angstrom": 0.0, "contact_atoms": 107, "contact_atoms_over_3.6_angstrom_from_the_semiconductors": 80, "structure_from_the_learned_potential": {"lattice_angstrom": [[6.519, 3.764, 0.0], [-10.865, 11.292, 0.0], [0.446, 3.084, 41.251]], "species": ["Al", "Al", "Al", "Al", "Al", "Al", "Al", "Al", "Al", "Al", "Al", "Al", "Al", "Al", "Al", "Al", "Al", "Al", "Al", "Zr", "Zr", "Zr", "Zr", "Zr", "Zr", "Zr", "Zr", "Se", "Se", "Se", "Se", "Se", "Se", "Se", "Se", "Cd", "Cd", "Cd", "Cd", "Cd", "Cd", "Cd", "Se", "Se", "Se", "Se", "Se", "Se", "Se", "Cd", "Cd", "Cd", "Cd", "Cd", "Cd", "Cd", "Se", "Se", "Se", "Se", "Se", "Se", "Se", "Cd", "Cd", "Cd", "Cd", "Cd", "Cd", "Cd", "Se", "Se", "Se", "Se", "Se", "Se", "Se", "Cd", "Cd", "Cd", "Cd", "Cd", "Cd", "Cd", "Se", "Se", "Se", "Se", "Se", "Se", "Se", "Cd", "Cd", "Cd", "Cd", "Cd", "Cd", "Cd", "Se", "Se", "Se", "Se", "Se", "Se", "Se", "Cd", "Cd", "Cd", "Cd", "Cd", "Cd", "Cd", "Se", "Se", "Se", "Se", "Se", "Se", "Se", "Cd", "Cd", "Cd", "Cd", "Cd", "Cd", "Se", "Se", "Se", "Se", "Se", "Se", "Se", "Zr", "Zr", "Zr", "Zr", "Zr", "Zr", "Zr", "Zr", "Al", "Al", "Al", "Al", "Al", "Al", "Al", "Al", "Al", "Al", "Al", "Al", "Al", "Al", "Al", "Al", "Al", "Al", "Al", "Al", "Al", "Al", "Al", "Al", "Al", "Al", "Al", "Al", "Al", "Al", "Al", "Al", "Zr", "Zr", "Zr", "Zr", "Zr", "Zr", "Zr", "Zr", "Al", "Al", "Al", "Al", "Al", "Al", "Al", "Al", "Al", "Al", "Al", "Al", "Al", "Al", "Al", "Al", "Zr", "Zr", "Zr", "Zr", "Zr", "Zr", "Zr", "Zr", "Al", "Al", "Al", "Al", "Al", "Al", "Al", "Al"], "cartesian_positions_angstrom": [[-0.152, 7.823, -15.614], [-0.887, 5.075, -15.606], [2.592, 7.086, -15.6], [1.854, 4.34, -15.565], [-4.532, 11.652, -15.548], [-7.802, 9.764, -15.542], [-7.114, 12.336, -15.497], [1.15, 1.771, -15.473], [-1.432, 2.49, -15.527], [4.426, 3.656, -15.471], [-5.912, 6.563, -15.545], [-2.699, 8.418, -15.545], [-3.849, 14.217, -15.501], [-3.379, 5.885, -15.537], [-1.968, 10.967, -15.531], [-5.243, 9.111, -15.527], [0.829, 6.124, -14.102], [2.781, 2.722, -13.365], [-0.476, 0.836, -13.36], [0.049, 3.596, -13.237], [-8.654, 11.244, -13.199], [3.398, 5.513, -13.219], [-5.387, 13.111, -13.205], [-3.569, 10.012, -13.23], [-6.847, 8.123, -13.228], [-1.74, 6.825, -13.208], [1.527, 8.706, -13.202], [-1.017, 9.352, -12.241], [-4.291, 7.483, -12.184], [-2.432, 4.265, -12.126], [-2.829, 12.478, -12.114], [-6.134, 10.659, -12.101], [0.83, 6.238, -11.696], [1.074, 1.804, -11.41], [4.351, 3.594, -11.405], [6.446, 3.938, -9.272], [-4.341, 7.541, -9.4], [-2.238, 11.39, -9.443], [-2.189, 3.87, -9.381], [-6.414, 11.211, -9.354], [-0.019, 7.475, -9.152], [2.313, 3.586, -9.239], [2.287, 1.097, -8.356], [-6.528, 8.714, -8.498], [-4.374, 12.644, -8.489], [-4.373, 5.06, -8.48], [-2.198, 8.844, -8.516], [4.282, 5.183, -8.376], [0.062, 4.912, -8.452], [2.173, 1.255, -5.757], [-6.519, 8.782, -5.757], [-4.346, 12.546, -5.757], [-4.346, 5.018, -5.757], [-2.173, 8.782, -5.757], [4.346, 5.018, -5.757], [0.0, 5.018, -5.757], [-6.519, 11.292, -4.877], [-4.346, 7.528, -4.877], [-2.173, 11.292, -4.877], [-2.173, 3.764, -4.877], [0.0, 7.528, -4.877], [0.0, 0.0, -4.877], [2.173, 3.764, -4.877], [-6.519, 11.292, -2.212], [-4.346, 7.528, -2.212], [-2.173, 11.292, -2.212], [-2.173, 3.764, -2.212], [0.0, 7.528, -2.212], [0.0, 0.0, -2.212], [2.173, 3.764, -2.212], [2.173, 1.255, -1.332], [-6.519, 8.782, -1.332], [-4.346, 12.546, -1.332], [-4.346, 5.018, -1.332], [-2.173, 8.782, -1.332], [4.346, 5.018, -1.332], [0.0, 5.018, -1.332], [2.173, 1.255, 1.332], [-6.519, 8.782, 1.332], [-4.346, 12.546, 1.332], [-4.346, 5.018, 1.332], [-2.173, 8.782, 1.332], [4.346, 5.018, 1.332], [0.0, 5.018, 1.332], [-6.519, 11.292, 2.212], [-4.346, 7.528, 2.212], [-2.173, 11.292, 2.212], [-2.173, 3.764, 2.212], [0.0, 7.528, 2.212], [0.0, 0.0, 2.212], [2.173, 3.764, 2.212], [-6.519, 11.292, 4.877], [-4.346, 7.528, 4.877], [-2.173, 11.292, 4.877], [-2.173, 3.764, 4.877], [0.0, 7.528, 4.877], [0.0, 0.0, 4.877], [2.173, 3.764, 4.877], [2.173, 1.255, 5.757], [-6.519, 8.782, 5.757], [-4.346, 12.546, 5.757], [-4.346, 5.018, 5.757], [-2.173, 8.782, 5.757], [4.346, 5.018, 5.757], [0.0, 5.018, 5.757], [2.176, 1.191, 8.494], [-6.5, 8.887, 8.432], [-4.56, 12.523, 8.394], [-4.289, 4.921, 8.388], [-2.225, 8.773, 8.392], [4.364, 4.975, 8.364], [0.0, 5.028, 8.416], [-2.226, 11.344, 9.126], [-6.578, 11.279, 9.461], [-0.025, 7.594, 9.289], [-2.082, 3.674, 9.351], [-4.292, 7.399, 9.305], [6.435, 3.711, 9.413], [2.175, 3.852, 9.392], [-3.609, 6.463, 11.718], [-2.392, 11.729, 11.657], [5.237, 3.645, 11.849], [-0.389, 8.269, 11.825], [-1.556, 2.824, 11.875], [1.924, 4.708, 11.91], [2.262, 7.523, 12.331], [-0.97, 5.561, 12.352], [-2.994, 9.088, 12.457], [-6.276, 7.174, 12.458], [-4.94, 12.349, 12.519], [1.171, 2.05, 12.508], [-8.108, 10.398, 12.625], [-2.612, 4.64, 14.425], [0.647, 6.528, 14.427], [-4.525, 7.949, 14.491], [-0.69, 1.395, 14.497], [-1.267, 9.833, 14.503], [-6.412, 11.252, 14.527], [-3.181, 13.118, 14.545], [2.516, 3.21, 14.528], [3.236, 5.783, 14.724], [-7.114, 8.672, 14.772], [-9.006, 11.92, 14.79], [-5.752, 13.877, 14.755], [1.319, 9.119, 14.89], [-1.939, 7.231, 14.907], [-3.843, 10.528, 14.915], [-0.037, 3.956, 14.953], [2.281, 7.452, 16.804], [-6.161, 7.015, 16.834], [4.171, 4.182, 16.84], [-8.065, 10.306, 16.852], [-7.374, 12.896, 16.85], [-4.808, 12.205, 16.852], [-4.13, 14.777, 16.853], [0.915, 2.289, 16.855], [-1.685, 2.989, 16.844], [-2.896, 8.886, 16.851], [1.612, 4.892, 16.849], [-5.489, 9.592, 16.856], [-0.991, 5.591, 16.845], [-2.21, 11.484, 16.865], [-3.577, 6.292, 16.851], [-0.304, 8.18, 16.855], [2.536, 3.247, 19.12], [0.643, 6.533, 19.104], [-1.261, 9.828, 19.103], [-3.17, 13.128, 19.096], [-0.725, 1.366, 19.114], [-2.623, 4.647, 19.105], [-4.525, 7.943, 19.099], [-6.429, 11.247, 19.089], [-0.043, 3.952, 19.113], [-1.939, 7.235, 19.107], [-3.844, 10.533, 19.125], [-5.75, 13.835, 19.132], [3.217, 5.832, 19.106], [1.32, 9.118, 19.102], [-7.104, 8.654, 19.11], [-9.01, 11.953, 19.122], [4.158, 4.198, 21.296], [2.269, 7.47, 21.289], [-6.15, 6.999, 21.272], [-8.058, 10.303, 21.273], [0.898, 2.316, 21.296], [-0.988, 5.584, 21.282], [-2.892, 8.884, 21.265], [-4.799, 12.186, 21.277], [-7.384, 12.895, 21.283], [1.587, 4.891, 21.296], [-0.303, 8.179, 21.274], [-2.214, 11.478, 21.266], [-4.121, 14.779, 21.282], [-1.676, 3.007, 21.296], [-3.577, 6.288, 21.275], [-5.478, 9.593, 21.266], [-5.741, 13.824, 23.418], [3.223, 5.822, 23.484], [1.314, 9.135, 23.454], [-7.104, 8.66, 23.409], [-8.999, 11.94, 23.418], [-0.038, 3.941, 23.484], [-1.946, 7.25, 23.407], [-3.846, 10.546, 23.402], [2.543, 3.233, 23.528], [0.637, 6.53, 23.46], [-1.277, 9.842, 23.455], [-3.164, 13.124, 23.507], [-0.714, 1.352, 23.527], [-2.616, 4.652, 23.464], [-4.523, 7.968, 23.454], [-6.422, 11.243, 23.509]]}, "structure_relaxed_in_r2scan": {"lattice_angstrom": [[6.519, 3.764, 0.0], [-10.865, 11.292, 0.0], [0.443, 3.08, 41.211]], "species": ["Al", "Al", "Al", "Al", "Al", "Al", "Al", "Al", "Al", "Al", "Al", "Al", "Al", "Al", "Al", "Al", "Al", "Al", "Al", "Zr", "Zr", "Zr", "Zr", "Zr", "Zr", "Zr", "Zr", "Se", "Se", "Se", "Se", "Se", "Se", "Se", "Se", "Cd", "Cd", "Cd", "Cd", "Cd", "Cd", "Cd", "Se", "Se", "Se", "Se", "Se", "Se", "Se", "Cd", "Cd", "Cd", "Cd", "Cd", "Cd", "Cd", "Se", "Se", "Se", "Se", "Se", "Se", "Se", "Cd", "Cd", "Cd", "Cd", "Cd", "Cd", "Cd", "Se", "Se", "Se", "Se", "Se", "Se", "Se", "Cd", "Cd", "Cd", "Cd", "Cd", "Cd", "Cd", "Se", "Se", "Se", "Se", "Se", "Se", "Se", "Cd", "Cd", "Cd", "Cd", "Cd", "Cd", "Cd", "Se", "Se", "Se", "Se", "Se", "Se", "Se", "Cd", "Cd", "Cd", "Cd", "Cd", "Cd", "Cd", "Se", "Se", "Se", "Se", "Se", "Se", "Se", "Cd", "Cd", "Cd", "Cd", "Cd", "Cd", "Se", "Se", "Se", "Se", "Se", "Se", "Se", "Zr", "Zr", "Zr", "Zr", "Zr", "Zr", "Zr", "Zr", "Al", "Al", "Al", "Al", "Al", "Al", "Al", "Al", "Al", "Al", "Al", "Al", "Al", "Al", "Al", "Al", "Al", "Al", "Al", "Al", "Al", "Al", "Al", "Al", "Al", "Al", "Al", "Al", "Al", "Al", "Al", "Al", "Zr", "Zr", "Zr", "Zr", "Zr", "Zr", "Zr", "Zr", "Al", "Al", "Al", "Al", "Al", "Al", "Al", "Al", "Al", "Al", "Al", "Al", "Al", "Al", "Al", "Al", "Zr", "Zr", "Zr", "Zr", "Zr", "Zr", "Zr", "Zr", "Al", "Al", "Al", "Al", "Al", "Al", "Al", "Al"], "cartesian_positions_angstrom": [[-0.153, 7.826, -15.636], [-0.882, 5.081, -15.627], [2.587, 7.087, -15.619], [1.85, 4.35, -15.587], [-4.522, 11.632, -15.55], [-7.792, 9.749, -15.541], [-7.099, 12.314, -15.507], [1.155, 1.763, -15.488], [-1.431, 2.496, -15.538], [4.432, 3.648, -15.487], [-5.912, 6.556, -15.552], [-2.693, 8.416, -15.556], [-3.834, 14.193, -15.509], [-3.372, 5.879, -15.528], [-1.966, 10.965, -15.527], [-5.239, 9.104, -15.508], [0.825, 6.135, -14.099], [2.78, 2.729, -13.359], [-0.464, 0.814, -13.372], [0.019, 3.605, -13.25], [-8.638, 11.219, -13.218], [3.399, 5.553, -13.216], [-5.374, 13.082, -13.229], [-3.555, 10.003, -13.236], [-6.848, 8.104, -13.236], [-1.752, 6.833, -13.213], [1.524, 8.723, -13.211], [-1.007, 9.341, -12.214], [-4.293, 7.493, -12.146], [-2.416, 4.258, -12.055], [-2.818, 12.459, -12.076], [-6.136, 10.666, -12.048], [0.824, 6.275, -11.663], [1.077, 1.832, -11.418], [4.365, 3.604, -11.411], [6.434, 3.954, -9.292], [-4.331, 7.548, -9.41], [-2.249, 11.427, -9.462], [-2.19, 3.881, -9.355], [-6.405, 11.194, -9.371], [-0.013, 7.473, -9.182], [2.308, 3.562, -9.321], [2.29, 1.077, -8.343], [-6.524, 8.7, -8.463], [-4.387, 12.659, -8.454], [-4.38, 5.074, -8.445], [-2.188, 8.857, -8.503], [4.258, 5.18, -8.359], [0.078, 4.912, -8.421], [2.173, 1.255, -5.757], [-6.519, 8.782, -5.757], [-4.346, 12.546, -5.757], [-4.346, 5.018, -5.757], [-2.173, 8.782, -5.757], [4.346, 5.018, -5.757], [0.0, 5.018, -5.757], [-6.519, 11.292, -4.877], [-4.346, 7.528, -4.877], [-2.173, 11.292, -4.877], [-2.173, 3.764, -4.877], [0.0, 7.528, -4.877], [0.0, 0.0, -4.877], [2.173, 3.764, -4.877], [-6.519, 11.292, -2.212], [-4.346, 7.528, -2.212], [-2.173, 11.292, -2.212], [-2.173, 3.764, -2.212], [0.0, 7.528, -2.212], [0.0, 0.0, -2.212], [2.173, 3.764, -2.212], [2.173, 1.255, -1.332], [-6.519, 8.782, -1.332], [-4.346, 12.546, -1.332], [-4.346, 5.018, -1.332], [-2.173, 8.782, -1.332], [4.346, 5.018, -1.332], [0.0, 5.018, -1.332], [2.173, 1.255, 1.332], [-6.519, 8.782, 1.332], [-4.346, 12.546, 1.332], [-4.346, 5.018, 1.332], [-2.173, 8.782, 1.332], [4.346, 5.018, 1.332], [0.0, 5.018, 1.332], [-6.519, 11.292, 2.212], [-4.346, 7.528, 2.212], [-2.173, 11.292, 2.212], [-2.173, 3.764, 2.212], [0.0, 7.528, 2.212], [0.0, 0.0, 2.212], [2.173, 3.764, 2.212], [-6.519, 11.292, 4.877], [-4.346, 7.528, 4.877], [-2.173, 11.292, 4.877], [-2.173, 3.764, 4.877], [0.0, 7.528, 4.877], [0.0, 0.0, 4.877], [2.173, 3.764, 4.877], [2.173, 1.255, 5.757], [-6.519, 8.782, 5.757], [-4.346, 12.546, 5.757], [-4.346, 5.018, 5.757], [-2.173, 8.782, 5.757], [4.346, 5.018, 5.757], [0.0, 5.018, 5.757], [2.168, 1.195, 8.516], [-6.49, 8.862, 8.458], [-4.542, 12.538, 8.421], [-4.28, 4.926, 8.405], [-2.237, 8.802, 8.412], [4.35, 4.961, 8.379], [-0.007, 5.037, 8.439], [-2.227, 11.36, 9.177], [-6.572, 11.275, 9.434], [-0.032, 7.612, 9.264], [-2.09, 3.662, 9.336], [-4.294, 7.406, 9.304], [6.433, 3.726, 9.426], [2.158, 3.837, 9.407], [-3.634, 6.466, 11.769], [-2.396, 11.695, 11.759], [5.232, 3.621, 11.902], [-0.403, 8.279, 11.835], [-1.605, 2.819, 11.924], [1.893, 4.712, 11.963], [2.244, 7.545, 12.325], [-0.961, 5.566, 12.319], [-3.029, 9.088, 12.465], [-6.271, 7.236, 12.484], [-4.981, 12.333, 12.522], [1.188, 1.971, 12.543], [-8.11, 10.441, 12.647], [-2.605, 4.643, 14.397], [0.643, 6.529, 14.394], [-4.518, 7.944, 14.484], [-0.711, 1.388, 14.496], [-1.269, 9.819, 14.476], [-6.39, 11.244, 14.517], [-3.189, 13.084, 14.52], [2.538, 3.216, 14.515], [3.228, 5.798, 14.764], [-7.107, 8.662, 14.773], [-8.999, 11.906, 14.761], [-5.739, 13.862, 14.803], [1.324, 9.114, 14.887], [-1.934, 7.223, 14.925], [-3.84, 10.503, 14.95], [-0.032, 3.95, 14.948], [2.282, 7.453, 16.816], [-6.159, 7.014, 16.834], [4.178, 4.173, 16.846], [-8.064, 10.303, 16.838], [-7.379, 12.886, 16.855], [-4.807, 12.202, 16.854], [-4.12, 14.772, 16.856], [0.925, 2.273, 16.848], [-1.676, 2.982, 16.854], [-2.895, 8.884, 16.865], [1.621, 4.881, 16.853], [-5.494, 9.588, 16.888], [-0.984, 5.586, 16.854], [-2.208, 11.487, 16.887], [-3.575, 6.288, 16.876], [-0.3, 8.177, 16.877], [2.542, 3.24, 19.081], [0.646, 6.525, 19.08], [-1.26, 9.82, 19.066], [-3.169, 13.125, 19.069], [-0.724, 1.357, 19.084], [-2.618, 4.64, 19.083], [-4.522, 7.937, 19.066], [-6.43, 11.243, 19.065], [-0.039, 3.943, 19.109], [-1.935, 7.226, 19.116], [-3.844, 10.529, 19.141], [-5.747, 13.828, 19.142], [3.218, 5.829, 19.104], [1.324, 9.109, 19.1], [-7.103, 8.646, 19.127], [-9.01, 11.949, 19.125], [4.162, 4.19, 21.273], [2.274, 7.46, 21.27], [-6.147, 6.989, 21.248], [-8.062, 10.304, 21.249], [0.903, 2.309, 21.27], [-0.983, 5.575, 21.26], [-2.887, 8.875, 21.243], [-4.799, 12.186, 21.254], [-7.383, 12.896, 21.255], [1.593, 4.886, 21.27], [-0.295, 8.17, 21.244], [-2.211, 11.472, 21.241], [-4.123, 14.777, 21.257], [-1.674, 2.998, 21.271], [-3.574, 6.277, 21.245], [-5.475, 9.588, 21.24], [-5.744, 13.82, 23.357], [3.224, 5.815, 23.428], [1.314, 9.126, 23.401], [-7.105, 8.656, 23.328], [-9.002, 11.938, 23.359], [-0.035, 3.932, 23.425], [-1.945, 7.239, 23.338], [-3.845, 10.535, 23.33], [2.546, 3.223, 23.523], [0.637, 6.526, 23.459], [-1.278, 9.837, 23.469], [-3.164, 13.115, 23.523], [-0.713, 1.341, 23.522], [-2.616, 4.647, 23.463], [-4.524, 7.965, 23.475], [-6.421, 11.235, 23.528]]}}], "notes_on_the_results": {"notes": ["in cells 1 and 2 the two interfaces together are rich in the semiconductor's anions, as the search could choose among a face's endings and add atoms; a real contact with fewer to draw on could have another barrier", "at electron barriers under 0.16 eV the Fermi level is inside r²SCAN's own conduction band, whose electrons may hold the barrier up", "the search could add or remove atoms at the chemical potentials given, as if from a reservoir, and the interface energy includes what that gained; had the two crystals been their only source, with pure elements left over, the same cells would give 1.45 J/m², or less if those elements reacted in turn", "the calculated gap is 0.2 to 0.4 eV narrower than the measured one"]}, "run_times": ["structure search with the learned potential PET-MAD, 2 runs (175 to 212 atoms): 1,161 to 1,236 s each on 16 vCPUs (AMD EPYC).", "r²SCAN relaxation in our DFT code (175 atoms): 780 s on 16 vCPUs (AMD EPYC).", "r²SCAN single point in our DFT code (175 atoms): 205 s on 60 vCPUs (AMD EPYC).", "r²SCAN relaxation in our DFT code (212 atoms): 213 s on 60 vCPUs (AMD EPYC).", "r²SCAN single point in our DFT code (212 atoms): 224 s on 60 vCPUs (Intel Xeon)."]}